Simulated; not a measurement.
{"formula": "Ba2Bi2O5", "space_group": "P2_1/c", "property": "point defect", "of": {"defect": "interstitial Ba"}, "method": {"name": "r²SCAN supercell at one k-point, searched from several starting structures in PBEsol, corrected for its size, and set against HSE06's band edges", "program": "VASP 6.6.1, with our DFT code for the band edges and the permittivity, and pydefect 0.10.1 for the correction", "known_error": "This sort of defect wasn't checked systematically, but donors' levels deeper than 0.1 eV were 0.4 eV from measured ones on average, and anion vacancies' 0.6 eV; formation energies were 0.5 eV off for Schottky and Frenkel pairs, nearly all in halides, and a like calculation of neutral oxygen vacancies was 0.8 eV off."}, "notes": ["Charges from +2 to 0 were calculated, in a supercell of 54 atoms whose images lie 9.7 Å apart. There, at one mean-value k-point, away from Γ, VASP relaxed 27 defect structures with PBEsol, and then, with r²SCAN, the best at each charge that the defect held. A relaxation stops, often at its first step in the second functional, once it is predicted to gain under 4 meV more in the first or 8 meV in the second, and that gain is counted. One that runs out of steps may have up to 50 meV left. The size correction (after Kumagai and Oba) uses a static permittivity of 16 to 69 by axis.", "The band edges are HSE06's, by our DFT code, 2.9 eV apart. Aligned by the mean electrostatic potential, HSE06's valence-band top lies 0.47 eV below r²SCAN's, and its conduction-band bottom 0.16 eV above r²SCAN's, whose gap is 2.31 eV with the supercell's settings. These values leave out spin–orbit coupling, which narrows the ground state's gap by 0.12 eV. Unless it is said below, a deep level stays put while those edges move, so its depth changes by that edge's shift.", "Only its likeliest places were calculated, so a lower one may have been missed. Only the nearest neighbours are listed, so longer bonds may be left out.", "The remaining notes are on the crystal's structure and ground state.", "With spin–orbit coupling a gap in r²SCAN is usually too narrow, so it needn't be nearer the real one than the gap without."], "caution": "Some of these results are doubtful; see the notes after them.", "values": {"stable_charges": null, "transition_levels": null}, "structure": {"cell": {"a": 7.415, "b": 7.543, "c": 6.167, "beta": 100.4}, "sites": [["Ba", "4e", 0.3664, 0.0759, 0.2243], ["Bi", "4e", 0.1293, 0.6199, 0.2298], ["O", "2a", 0, 0, 0], ["O", "4e", 0.3089, 0.7313, 0.961], ["O", "4e", 0.3138, 0.0874, 0.7567]], "relaxed_in": "r²SCAN", "starting_structure": "a calculated one from the Materials Project"}, "ground_state": {"method": "r²SCAN", "program": "our DFT code", "energy_above_hull_meV_per_atom": 0, "magnetic_order": "none"}, "notes_on_the_results": {"notes": ["The defect's levels aren't settled, since at a charge of 0 the whole cell rearranged. Started from the same rearrangement, the perfect supercell gains nothing that matters in PBEsol, so the rearrangement is the defect's own, and reaches too far for this cell.", "The study goes on without counting those runs of the defect, so none of the numbers below is settled. As the Fermi level rises through the gap, the defect's charge goes from +2 to +1, then 0. (+2/+1) lies 2.38 eV above the valence-band top and 0.55 eV below the conduction-band bottom: its electron traps itself on and around one Bi (one with 3 O neighbours), though it is at the point of spreading. That comes from the closed shell's own orbital, counted from the band edge, which avoids the self-interaction that spreads such a carrier. This level moves with that edge, so HSE06's shift is no part of its depth. In our tests an electron that spreads this far over its neighbours came out up to 1 eV deeper than in HSE06, where that charge often wasn't stable. (+1/0) isn't settled: at a charge of 0, a state that holds its electron may be missing. It isn't known whether the defect can turn negative.", "At a charge of +2, it has 4 O at 2.40 to 2.70 Å, and one Ba atom has moved 0.8 Å away from it. At a charge of +1 the defect has the trapped electron. 24% of its orbital is on one Bi, with 19% in all on two O, 10% on another Bi and 7% on one Ba, up to 6.0 Å away. The first Bi's 3 bonds to O, of 2.00 to 2.13 Å, lengthen by between 0.01 and 0.14 Å.", "Formation energy, not settled: 4.24 eV with the Fermi level in mid-gap (1.31 eV at the valence-band top and 6.62 eV or less at the conduction-band bottom), under the conditions of growth that favour the defect most, with a chemical potential, counted from the element at 0 K, of −3.10 eV for Ba, in equilibrium with elemental Bi and solid Ba₃Bi₂O₆ (structure by analogy). Under the conditions that favour it least, it costs 1.78 eV more.", "At a charge of +1 the defect can capture a hole from the valence-band top, which frees 2.38 eV. Its luminescence isn't settled, since its levels aren't, so these numbers are only for information. The atoms then move, by 3.0 amu^½ Å in mass-weighted distance, and give 0.59 eV to phonons, so the emission peaks at 1.79 eV. Of that relaxation, 0.27 eV is the correction for the cell's size, mostly for the ions' polarisation beyond it. The motion and its forces are only those within the cell. By the forces that set off that motion, the phonons' mean energy is 49 meV, and so the Huang–Rhys factor is 12. That makes the band 0.40 eV wide at half its height in the cold, and 0.47 eV at 300 K. The two states' parabolas cross 1.3 eV up, which is the classical barrier to capture without light. Any error in HSE06's gap passes into these energies.", "At a charge of +2 and 0 at least one starting structure didn't settle, or rearranged the whole cell, and is left out.", "These further numbers aren't settled. A state at a charge of 0 isn't counted, since the whole cell rearranged. If it is counted, then by r²SCAN's own states, at +2, +1 and 0, without the trapped one, the metastable (+1/0) lies 0.63 eV above the valence-band top, and (+2/0) lies 1.27 eV below the conduction-band bottom. A carrier in a wide orbital is counted from its band edge there, and moves with it from r²SCAN to HSE06. The energy of so spread an electron depends on the cell. At its one k-point, the perfect crystal's lowest empty level lies 0.19 eV above the conduction-band bottom.", "The remaining notes are on the crystal's structure and ground state.", "Learned potentials relaxed some other structures of this formula and put them higher, and DFT didn't calculate them, so one may still be lower.", "Without spin–orbit coupling, a wide gap in r²SCAN of an oxide of Bi is typically within about 10% of the measured edge of absorption."]}, "run_times": {"this_property": ["Our DFT code, r²SCAN single point (18 atoms, 36 k-points): 12 s on 4 vCPUs (AMD EPYC).", "Our DFT code, HSE06 single point with band energies (18 atoms, 36 k-points, bands at 6 k-points): 2.6 min on 16 vCPUs (AMD EPYC).", "Our DFT code, r²SCAN single point with band energies (18 atoms, 60 k-points, bands at 4 k-points): 21 s on 4 vCPUs (AMD EPYC).", "Our DFT code, r²SCAN DFPT Γ-point phonons, permittivity and Born charges with their ground state (18 atoms, 48 k-points, further k-points of its own for the field's response): 74 s on 16 vCPUs (AMD EPYC).", "Our DFT code, r²SCAN DFPT Γ-point phonons with their ground state (18 atoms, 160 k-points): 1.9 min on 16 vCPUs (AMD EPYC).", "pydefect, finite-size charge corrections, 27 runs: 2 to 8 s each on 4 vCPUs (AMD EPYC), summing to 90 s.", "Its runs, timed or not, include those on the perfect crystal, and any on an element, but not those behind its hull of competing phases."]}}